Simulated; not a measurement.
{"film": "amorphous In–Ga–Zn oxide (In:Ga:Zn = 2:1:3)", "defect": "an added O₂ molecule", "series": "O₂ molecules in amorphous In–Ga–Zn oxide (In:Ga:Zn = 2:1:3), from site to site", "method": "Plane-wave PAW DFT in our DFT code, at the one k-point (¼, ¼, ¼) and at the film's own fixed lattice. r²SCAN found the structures, with the middle of a smooth cutoff at 330 eV in the searches and then at 540 eV. HSE06, DD-PBE0 and HISS are single points at those structures, at 510 eV. DD-PBE0 has 1/ε∞ = 0.26 of exact exchange, by the film's calculated ε∞, and HISS is a double range-separated hybrid. An even number of electrons was relaxed without spin, and then tested for a lower magnetic state in r²SCAN, but not in the hybrids. \"HSE06, relaxed\" is no single point, but has each structure converged again in HSE06. At each charge DFT relaxed starting structures about the site. Where a first round of those gave a form of the wanted sort, with an even number of electrons, a learned potential proposed more. The lowest form of that sort was taken, which needn't be the lowest in the cell. Where hops were searched, it then settled, step by step, into any lower minimum that it reaches with its charge kept, either over less than 0.2 eV or, if that minimum is no hop away, by a way no higher than its lowest hop. The film wasn't annealed about it. The two added O stay bonded: as a molecule at 0, a superoxide at −1 and a peroxide at −2. Unlike other even forms, the molecule was relaxed with spin, as a triplet, and has to keep at least 1.4 of its spin of 2 on its own atoms. Two separate added O may lie lower, and so may the charge −4, as two oxide ions. The first starts lay within about 3.5 Å of the chosen O, and were followed wherever they relaxed to. No dispersion correction was added, which would lower a molecule's energy in the film. Its turning and rattling are treated as harmonic vibrations, which is crude in a wide void. A formation energy has the Fermi level at the same method's conduction edge, counts O from ½O₂ at rest, and has Kumagai and Oba's correction for a charge's images. A level (q/q′) is the Fermi level at which those charges' lowest forms tie. Unless they say otherwise, levels are counted from the same method's conduction edge in the perfect cell, with its atoms at rest, so a positive one is in the band. The valence edge is that cell's highest filled level, and a level under it means that the holes would rather be in the band. Two charges' forms may lie at different places, and what is calculated from both then includes the energy of that move. The edges are from a 2×2×2 mesh through Γ. Electrons that spread over more than a quarter of the atoms are the band's, and give no value. Atoms' charges and spins, lengths and harmonic wavenumbers are r²SCAN's, the last with all but the defect's own atoms held. A free energy adds the ideal gases, those atoms' modes and an O₂'s spin states, less the chosen O's three modes for each O of the film that those atoms include or replace, and no other change in the film's vibrations or edges. To see whether the glass itself had relaxed, each of r²SCAN's forms was undone and relaxed, which can miss a gain. A form one hop away wasn't, and may include one. It's the end of a hop that was recorded, and others may end lower. In, Ga and Zn count as bonded to O, F or N within 2.65, 2.35 and 2.5 Å, and to Cl within 0.35 more. Two anions are bonded within 2.1 Å, or 2.3 with Cl. A metal's count of O leaves out an added O₂. Its bond to O is broken or made if it passes that length by 0.15 Å on both sides. Coordinates are in Å from the middle of the defect's anions, or from the O that has most of a lone hole, as are a form's distances to the chosen site and to other forms. The film's change leaves out any atom that is added or taken out, with its bonds.", "film's_making": "The film is modelled by 7 cubic, periodic and stoichiometric cells of 162 atoms, with no surface and no hydrogen of their own. A learned potential cooled each from a melt, at 10 K/ps from 1,900 to 700 K, at no pressure. 3 more of this film's cells were dropped for beginning to crystallise. r²SCAN relaxed the cells to zero pressure, though a cube keeps a shear stress of about 1 GPa, and aged them: it put a vacancy (neutral, and +2) or a proton at each O, or a hydride beside each metal atom, relaxed, undid that and relaxed again, and kept any form that was over 0.04 eV lower with no O–O or metal–metal bond. A wider search can still find lower ones. A sputtered or ALD film isn't made so, and its structure may differ.", "known_errors": "At 30 sites of ten such defects in three compositions, r²SCAN's search was repeated with up to twice the starts and other random shakes. Of their 55 forms, 51 kept their energy within 0.05 eV. The other four differed by 0.3 to 0.5 eV (20 to 35% of r²SCAN's mean gap), two each way, so a search can miss a lower form. In cells four times as large, relaxed again in r²SCAN at the lower cutoff and with no new search, 55 formation energies moved by 0.13 eV, and 39 levels by 0.12 (root mean squares; both about 9% of that gap). Those of charged added O, of two holes and of two trapped electrons moved by up to 0.5. At the same structures, 16 r²SCAN levels differed in VASP by 0.04 eV, and 47 formation energies by 0.08 (root mean squares; 3 and 6% of that gap). From each method's conduction edge, 27 two-electron levels of added O, and of N, F or Cl in an O's place, lay on average 0.60 eV higher in r²SCAN than in the RPA with G₀W₀'s edge, and 0.42 higher in HSE06 (20 and 14% of G₀W₀'s gap). DD-PBE0's and HISS's differed from the RPA's by 2 and 4% of it (root mean squares).", "lab_check": "No energy or level of this defect in an amorphous film was compared with a measurement, so those and their trends with composition are unchecked. We found no sound measured energy of a peroxide of In, Ga or Zn. In crystals, the enthalpies of making Li₂O₂, SrO₂ and BaO₂ from their metals' oxides and O₂ were compared with measured ones, at 298 K and with r²SCAN's harmonic modes. HSE06's were too high by 0.29 eV for each added O (a root mean square; 49% of their size), which misses our bar of 0.2 eV, DD-PBE0's by 49%, HISS's by 41% and r²SCAN's by 27%. HSE06's changes between metals were off by 17% of the measured changes, within our bar of 50%. HSE06's gap of amorphous InGaZnO₄ is 21% under measured ones, and DD-PBE0's and HISS's are 8 to 9% over.", "cell": {"atoms": "In24 Ga12 Zn36 O90", "side_Å": 12.71, "film's_density_g/cm³": 6.06}, "site": "cell 5, site 91, an O that was chosen beside its cell's widest void", "cell's_gap_eV": {"r²SCAN": 1.19, "HSE06": 2.26, "DD-PBE0": 3.05, "HISS": 3.2, "HSE06, relaxed": 2.31}, "calculated_static_permittivity_in_the_correction": 14.4, "charges": [{"charge": "0", "starting_structures": "37, of which 8 shared their charge with a band, or had another spin on the molecule", "it_is": "a triplet O₂ molecule", "bonds": ["O–O at 1.221 Å"], "its_anions": [{"atom": "O", "its_metals_(and_how_many_O_each_has)": "Zn at 2.15 Å (3 O)", "Bader_charge_e": -0.14, "spin": 0.82}, {"atom": "O", "its_metals_(and_how_many_O_each_has)": "none", "Bader_charge_e": -0.05, "spin": 0.9}], "from_the_chosen_site_Å": 3.0, "film's_change": {"furthest_move": "Zn by 1.03 Å", "move_over_0.5_Å": "1 Zn", "bonds_broken": "1 Zn–O", "bonds_made": "1 Zn–O"}, "atoms_within_3.5_Å_xyz": "O -0.32 -0.43 0.29; O 0.32 0.43 -0.29; Zn -0.34 0.12 2.37; O -1.67 -1.18 -1.64; O -0.79 1.85 2.03; Ga -1.16 0.37 -2.59; O 1.71 0.22 2.31; O 0.79 0.10 -2.91; O 0.96 -2.83 0.53; O 2.91 -0.75 -0.44; Zn 2.50 1.43 0.98; O -0.81 2.12 -2.06; O 2.03 2.37 -0.70; In -0.69 -3.05 -0.97; In 2.47 -1.65 1.47; O -0.57 -1.67 2.89; O -3.40 0.63 0.29", "its_own_atoms'_wavenumbers_cm⁻¹": [1466, 310, 233, 155, 129, 95], "formation_energy_eV": {"r²SCAN": 0.91, "HSE06": 1.5, "DD-PBE0": 1.49, "HISS": 1.5, "HSE06, relaxed": 1.49}, "to_add_for_a_free_energy_eV": {"against": "0.2 bar of O₂", "100 °C": 0.65, "250 °C": 0.89}}, {"charge": "−1", "starting_structures": "14", "it_is": "a superoxide ion", "bonds": ["O–O at 1.322 Å"], "its_anions": [{"atom": "O", "its_metals_(and_how_many_O_each_has)": "Zn at 2.01 Å (3 O)", "Bader_charge_e": -0.4, "spin": 0.45}, {"atom": "O", "its_metals_(and_how_many_O_each_has)": "Ga at 2.14 Å (5 O), Zn at 2.31 Å (3 O)", "Bader_charge_e": -0.4, "spin": 0.47}], "from_the_chosen_site_Å": 3.51, "film's_change": {"furthest_move": "O by 0.82 Å", "move_over_0.5_Å": "2 O and 1 Zn", "bonds_broken": "1 Zn–O"}, "its_own_atoms'_wavenumbers_cm⁻¹": [1173, 477, 360, 245, 163, 148], "highest_filled_Kohn–Sham_level,_where_it's_over_the_valence_edge_and_lies_at_the_defect,_from_the_conduction_edge_eV": {"r²SCAN": -0.68, "HSE06": -1.87, "DD-PBE0": -2.67, "HISS": -2.9, "HSE06, relaxed": -1.78}, "formation_energy_eV": {"r²SCAN": 0.58, "HSE06": 0.8, "DD-PBE0": 0.44, "HISS": 0.27, "HSE06, relaxed": 0.77}, "of_which_the_images'_correction_in_r²SCAN_eV": 0.1, "to_add_for_a_free_energy_eV": {"against": "0.2 bar of O₂", "100 °C": 0.71}}, {"charge": "−2", "starting_structures": "40, of which 1 went to another place or bonding", "it_is": "a peroxide ion", "bonds": ["O–O at 1.471 Å"], "its_anions": [{"atom": "O", "its_metals_(and_how_many_O_each_has)": "Zn at 1.93 Å (3 O), In at 2.27 Å (5 O)", "Bader_charge_e": -0.72}, {"atom": "O", "its_metals_(and_how_many_O_each_has)": "Ga at 1.96 Å (4 O), Zn at 2.03 Å (4 O)", "Bader_charge_e": -0.72}], "from_the_chosen_site_Å": 3.64, "film's_change": {"furthest_move": "Zn by 0.83 Å", "move_over_0.5_Å": "2 Zn and 2 O", "bonds_broken": "2 Zn–O", "bonds_made": "2 Zn–O"}, "atoms_within_3.5_Å_xyz": "O -0.01 -0.62 0.40; O 0.01 0.62 -0.40; Zn 0.40 0.04 2.16; Ga -0.47 0.48 -2.29; Zn -0.53 2.48 0.21; O -1.18 -1.25 -1.88; In -0.07 -2.61 -0.68; O -0.34 1.82 2.10; Ga -2.76 -0.79 -0.96; O -3.01 0.57 0.54; O -0.23 2.41 -2.00; O 1.43 0.31 -2.81; O 1.66 -2.83 0.69; O 2.37 0.32 2.40; Zn -1.82 -1.83 2.35; O 0.15 -1.67 3.06", "its_own_atoms'_wavenumbers_cm⁻¹": [884, 610, 496, 330, 214, 106], "highest_filled_Kohn–Sham_level,_where_it's_over_the_valence_edge_and_lies_at_the_defect,_from_the_conduction_edge_eV": {"r²SCAN": -0.15, "HSE06": -1.3, "DD-PBE0": -2.11, "HISS": -2.34, "HSE06, relaxed": -1.2}, "formation_energy_eV": {"r²SCAN": 0.67, "HSE06": 0.82, "DD-PBE0": 0.13, "HISS": -0.02, "HSE06, relaxed": 0.74}, "of_which_the_images'_correction_in_r²SCAN_eV": 0.39, "to_add_for_a_free_energy_eV": {"against": "0.2 bar of O₂", "100 °C": 0.75}}], "between_the_charges'_forms_in_r²SCAN_Å": {"0 and −1": 0.6, "0 and −2": 0.7, "−1 and −2": 0.6}, "levels_from_the_conduction_edge_eV": {"(0/−2)": {"r²SCAN": -0.12, "HSE06": -0.34, "DD-PBE0": -0.68, "HISS": -0.76, "HSE06, relaxed": -0.37}, "(0/−1)": {"r²SCAN": -0.33, "HSE06": -0.7, "DD-PBE0": -1.05, "HISS": -1.23, "HSE06, relaxed": -0.71}, "(−1/−2)": {"r²SCAN": 0.1, "HSE06": 0.02, "DD-PBE0": -0.31, "HISS": -0.3, "HSE06, relaxed": -0.03}}, "correlation_energy_U,_the_second_electron's_level_less_the_first's_eV": {"r²SCAN": 0.43, "HSE06": 0.72, "DD-PBE0": 0.74, "HISS": 0.93, "HSE06, relaxed": 0.69}, "stablest_of_these_charges_at_the_conduction_edge,_before_any_hop": {"r²SCAN": "−1", "HSE06": "−1", "DD-PBE0": "−2", "HISS": "−2", "HSE06, relaxed": "−2"}, "those_methods_agree_on_it": false, "notes": ["At charge −2, in r²SCAN, the highest filled level lies over the conduction edge or within 0.3 eV of it, so in a larger cell the band may take its electrons."], "note_on_the_runs": "A run of rough relaxations has up to four, with the time of all and the steps of the longest.", "run_times": ["rough r²SCAN relaxations of a search, in our DFT code, 11 runs (162 to 164 atoms): 36 to 1,704 s each on 8 vCPUs (AMD EPYC, Intel Xeon).", "rough r²SCAN relaxations of a search, in our DFT code, 28 runs (162 to 164 atoms): 134 to 2,630 s each on 4 vCPUs (AMD EPYC, Intel Xeon).", "relaxations with a learned potential, and not DFT, 2 runs (164 atoms): 6 to 8 s each on one shared H100.", "r²SCAN relaxation and single point, in our DFT code (164 atoms): 731 s on 16 vCPUs (AMD EPYC).", "single points in HSE06, DD-PBE0, HISS, with the search for lower states, in our DFT code, 3 runs (164 atoms): 39 to 275 s each on one H100.", "HSE06 relaxation and single point, in our DFT code, 3 runs (164 atoms): 24 to 89 s each on one H100.", "r²SCAN force constants by finite differences, in our DFT code, 4 runs (162 to 164 atoms): 269 to 2,640 s each on 8 vCPUs (AMD EPYC, Intel Xeon).", "r²SCAN relaxation and single point, in our DFT code, 6 runs (162 to 164 atoms): 189 to 1,463 s each on 8 vCPUs (AMD EPYC, Intel Xeon).", "the molecule O₂ in each method, in our DFT code (2 atoms): 46 s on one H200.", "single points in HSE06, DD-PBE0, HISS, with the search for lower states, in our DFT code (162 atoms): 1,589 s on 16 vCPUs (Intel Xeon).", "HSE06 relaxation and single point, in our DFT code (162 atoms): 527 s on 16 vCPUs (Intel Xeon).", "single points in r²SCAN, HSE06, DD-PBE0, HISS, with the search for lower states, in our DFT code (162 atoms): 7,338 s on 32 vCPUs (Intel Xeon).", "single points in HSE06, with the search for lower states, in our DFT code (162 atoms): 39 s on one H100."]}